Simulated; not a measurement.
{"formula": "Sc6Co2Pd", "space_group": "Immm", "property": "altermagnetism and spin splitting", "method": {"name": "r²SCAN", "program": "dft", "known_error": "Its classing of a given order agreed with a second analysis for all 137 antiferromagnets in our tests, so it is as sure as the calculated order and structure."}, "notes": ["The remaining notes are on the crystal's structure and ground state.", "r²SCAN puts the magnetic metals Cr, Fe and Co too low in energy beside many of their compounds, so one that has been made can seem unstable, most of all where that element is among its competing phases."], "caution": "The crystal's structure or ground state is in some doubt; see the notes after the results.", "structure": {"cell": {"a": 8.649, "b": 8.873, "c": 8.953}, "sites": [["Sc", "8l", 0, 0.1911, 0.1743], ["Sc", "8m", 0.3044, 0, 0.2487], ["Sc", "8n", 0.3178, 0.2713, 0], ["Co", "4e", 0.1567, 0, 0], ["Co", "4i", 0, 0, 0.3813], ["Pd", "2b", 0, 0.5, 0.5], ["Pd", "2d", 0.5, 0, 0.5]], "relaxed_in": "r²SCAN", "starting_structure": "a calculated one from the Alexandria database"}, "values": {"is_altermagnet": false, "largest_spin_moment_within_a_sphere_μB": 0.56}, "ground_state": {"method": "r²SCAN", "program": "dft", "energy_above_hull_meV_per_atom": 39, "magnetic_order": "antiferromagnetic"}, "notes_on_the_results": {"notes": ["In the calculated order, spins are parallel out to 3.67 Å, and opposed in all of the Co1–Co2 pairs at 5.44 Å and in none at 5.70 Å. An element's sites are numbered as they come in the structure. The real crystal's pattern can be another.", "It isn't an altermagnet, since a translation takes one spin's atoms to the other's, which makes the two spins' bands the same at every k-point. None of the orders that were searched is one.", "The remaining notes are on the crystal's structure and ground state.", "DFT often gives a metal weak moments that the real one lacks, so this one's may not be real."]}}